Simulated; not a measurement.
{"formula": "Ni7P4", "space_group": "P-6m2", "property": "relaxed structure and formation energy", "method": {"name": "r²SCAN", "program": "dft", "known_error": "On magnetic metals in our tests, it missed measured formation enthalpies by 0.08 eV per atom and volumes by 2% on average. Its competing phases and elements may have used any of our builds. Put on one zero, their energies agreed within 0.13 meV per atom in nine of ten, but about one magnetic run in fifty ended in another state."}, "notes": ["A learned potential took the relaxation's first steps, and DFT finished it. No distortion of lower symmetry was looked for, except any that an order of spins or orbitals brings, so the crystal may be unstable against one.", "The hull is built from a list of measured and predicted phases of these elements, in the same method. Most of those were relaxed by a learned potential and then loosely by DFT, which in a few left the potential's cell as it was.", "In our tests the cohesive energies of 22 transition metals missed by 0.4 eV per atom on average, and a compound carries its elements' errors in proportion.", "The states at the Fermi level are averaged over about 0.1 eV.", "A label such as Ni1 counts that element's sites, in the structure's order.", "The formation energy is relative to ferromagnetic fcc Ni and black P (measured enthalpies usually start from red P or else from white P, which lies higher).", "Our list of phases has no other structure of this formula, so none was compared."], "caution": "Some of these results are doubtful; see the notes after them.", "values": {"formation_energy_eV_per_atom": -0.423, "energy_above_hull_meV_per_atom": 95, "cohesive_energy_eV_per_atom": 4.62, "band_gap_eV": 0.0, "states_at_fermi_level_per_eV_per_atom": 0.66, "unenhanced_sommerfeld_coefficient_mJ_per_K2_per_mol_of_atoms": 1.56, "density_g_per_cm3": 7.12, "volume_Å3_per_atom": 11.34, "magnetic_order": "antiferromagnetic", "kind_of_order_is_decided_in_this_method": true, "net_moment_μB_per_formula_unit": 0.0, "dimensions_of_bonding": 3, "is_polar": false, "nearest_neighbours_Å": {"Ni–P": 2.15}, "neighbours": {"Ni1": "6 P at 2.57 Å and 6 Ni at 2.78 Å [NiP₆ trigonal prism]", "Ni2": "5 P at 2.35 Å and 6 Ni (2 at 2.61 and 4 at 2.63 Å)", "Ni3": "4 P (2 at 2.15 and 2 at 2.26 Å) and 8 Ni (4 at 2.63, 2 at 2.75 and 2 at 2.78 Å) [NiP₄ tetrahedron, angles 91 to 114°]", "P1": "9 Ni (6 at 2.26 and 3 at 2.35 Å)", "P2": "8 Ni (2 at 2.15, 4 at 2.35 and 2 at 2.57 Å)"}, "lowest_mixture_of_other_formulas": [{"formula": "Ni2P", "space_group": "Fm-3m", "share_of_atoms": 0.727, "formation_energy_eV_per_atom": -0.524, "structure_is_from": "Alexandria"}, {"formula": "Ni5P4", "space_group": "P6_3mc", "share_of_atoms": 0.273, "formation_energy_eV_per_atom": -0.504, "structure_is_from": "the Materials Project"}], "energy_above_that_mixture_meV_per_atom": 95}, "structure": {"cell": {"a": 6.678, "c": 3.231}, "sites": [["Ni", "1a", 0, 0, 0], ["Ni", "3j", 0.5363, 0.4637, 0], ["Ni", "3k", 0.1961, 0.8039, 0.5], ["P", "1c", "1/3", "2/3", 0], ["P", "3k", 0.8267, 0.1733, 0.5]], "relaxed_in": "r²SCAN", "before_relaxation": {"source": "a calculated one from the Alexandria database", "space_group": "P-6m2", "cell": {"a": 6.74, "c": 3.246}, "sites": [["Ni", "1a", 0, 0, 0], ["Ni", "3j", 0.5357, 0.4643, 0], ["Ni", "3k", 0.196, 0.804, 0.5], ["P", "1c", "1/3", "2/3", 0], ["P", "3k", 0.8265, 0.1735, 0.5]]}}, "notes_on_the_results": {"notes": ["Through its 6 P, Ni1 shares faces with 2 Ni, edges with 12 Ni, and corners with 12 Ni (Ni–P–Ni 143°). Through its 5 P, Ni2 shares edges with 10 Ni, and corners with 16 Ni (Ni–P–Ni 120 to 143°). Through its 4 P, Ni3 shares edges with 8 Ni, and corners with 14 Ni (Ni–P–Ni 91 to 139°).", "The Ni₂P in the mixture lies 33 meV per atom below a measured form, which is in space group P-62m (COD 1537576).", "The relaxed crystal is itself among the listed phases, one from Alexandria.", "Only some starts reach its moments, and DFT often gives such a metal moments that the real one lacks, so this one's may not be real."]}, "run_times": {"relaxation_and_ground_state": ["The learned potential PET-OMat, first guess at the structure, which DFT may not use (11 atoms): 12 s on 4 vCPUs (AMD EPYC).", "r²SCAN single point, 14 runs: from 12 s (11 atoms, 960 k-points) to 3.2 min (22 atoms, 198 k-points, spin-polarised, light settings) on 4 vCPUs, summing to 11 min.", "r²SCAN relaxation, 2 runs (11 atoms): 29 s (432 k-points, 5 steps) and 35 s (960 k-points, 4 steps) on 4 vCPUs (Intel Xeon 6975P-C).", "r²SCAN relaxation (22 atoms, 480 k-points, spin-polarised, 6 steps): 7 s on one H100 GPU.", "r²SCAN relaxation (11 atoms, 432 k-points, 6 steps): 12 s on 16 vCPUs (AMD EPYC).", "r²SCAN single point with band energies (22 atoms, 480 k-points, bands at 170 k-points, spin-polarised): 71 s on 16 vCPUs (AMD EPYC).", "Together these used 72 vCPU-minutes and 7 s of an H100."]}}